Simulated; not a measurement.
{"formula": "C5H7BrO2", "space_group": "P2_12_12_1", "property": "band gap under pressure", "method": {"name": "r²SCAN+rVV10, from cells of slightly less and more volume with the shape and atoms relaxed, at 0 K", "program": "dft", "known_error": "In our tests of r²SCAN on nine mostly stiff crystals without moments, the gap's dE/d ln V was on average 1.0 eV from the measured one and its dE/dP 7 meV per GPa, though a soft crystal's error per GPa can be many times that."}, "notes": ["Its molecules, chains or layers are only weakly bound to one another, so the modulus, and any slope per GPa, is rough.", "The remaining notes are on the crystal's structure and ground state.", "In a crystal of molecules, the gap in r²SCAN+rVV10 was typically 35 to 45% narrower than by G₀W₀ in our tests."], "caution": "Some of these results are doubtful; see the notes after them.", "values": {"gap_slope_with_pressure_meV_per_GPa": -88.8, "gap_slope_with_log_volume_eV": 1.09, "least_direct_gap_slope_with_log_volume_eV": 0.85, "hydrostatic_bulk_modulus_GPa": 12.3}, "structure": {"cell": {"a": 4.182, "b": 11.284, "c": 12.327}, "sites": [["C", "4a", 0.0034, 0.0823, 0.0384], ["C", "4a", 0.0117, 0.2384, 0.1624], ["C", "4a", 0.0902, 0.9903, 0.1246], ["C", "4a", 0.12, 0.1602, 0.2567], ["C", "4a", 0.2408, 0.9566, 0.7213], ["H", "4a", 0.0884, 0.6381, 0.1932], ["H", "4a", 0.1299, 0.4496, 0.3453], ["H", "4a", 0.1423, 0.5415, 0.5246], ["H", "4a", 0.1375, 0.8108, 0.3081], ["H", "4a", 0.2071, 0.7944, 0.8083], ["H", "4a", 0.2203, 0.1194, 0.0017], ["H", "4a", 0.2194, 0.275, 0.1198], ["O", "4a", 0.0268, 0.006, 0.7703], ["O", "4a", 0.18, 0.673, 0.4123], ["Br", "4a", 0.17, 0.1385, 0.557]], "relaxed_in": "r²SCAN+rVV10", "starting_structure": "a measured one from the Crystallography Open Database"}, "ground_state": {"method": "r²SCAN+rVV10", "program": "dft", "energy_above_hull_meV_per_atom": 239, "band_gap_eV": 3.99, "magnetic_order": "none"}, "notes_on_the_results": {"notes": ["With 2% less and more volume (steps of 0.02 in ln V), and the shape and atoms relaxed, the pressure changes by +0.26 and −0.23 GPa, which is a bulk modulus of 12.3 GPa. Each 1% of volume changes a by 0.43%, b by 0.20% and c by 0.37%.", "The r²SCAN+rVV10 gap changes by −22 meV when squeezed and by +22 meV when stretched, so dE/d ln V is 1.09 eV and dE/dP is −88.8 meV per GPa.", "The least direct gap changes by −17 meV when squeezed and by +17 meV when stretched, so its dE/d ln V is 0.85 eV and its dE/dP is −69.4 meV per GPa.", "A slope of under 1 eV in the volume is within the method's error, so even its sign is unsure.", "The remaining notes are on the crystal's structure and ground state.", "Its volume ends 5% smaller than in the measured structure from which it began. The calculation leaves out thermal and zero-point expansion."]}, "run_times": {"this_property": ["r²SCAN+rVV10 relaxation in a fixed cell, 8 runs (60 atoms, 84 k-points): from 30 s (1 step) to 1.7 min (8 steps) on 16 vCPUs (Intel Xeon), summing to 7.9 min.", "r²SCAN+rVV10 single point with band energies, 3 runs (60 atoms, 20 k-points): from 13 s to 28 s (both of those: bands at 16 k-points) on 16 vCPUs (Intel Xeon), summing to 67 s.", "Together these used 2.4 vCPU-hours."]}}